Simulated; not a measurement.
{"formula": "Ti4CuAu", "space_group": "P4/mmm", "property": "orbital make-up of the electronic states", "method": {"name": "r²SCAN, with Löwdin's projections of the states", "program": "our DFT code", "known_error": "In our tests on 61 crystals, our DFT code and VASP agreed within 0.05 eV on a centre and 1 point on a share nine times in ten, but another choice of orbitals often changes a share by 10 to 60% of itself, and typically moves a centre by 0.1 eV, or by 0.3 for an early metal's d and 0.7 for a metal's p."}, "notes": ["Our DFT code projects the states on free atoms' orbitals, made orthogonal by Löwdin's method, and our own script averages over energy, so counts and shares are approximate.", "A shell's centre is the mean energy of the middle 80% of its filled states, over all its element's atoms, and its marks are the means around their 10% and 90% points. Its count includes its share of the bonds, so a formally empty shell has one too.", "Energies are from the Fermi level, and states are counted down to −12 eV, or −17 for Ti 3d. A shell may have gaps between its marks, so its centre is a mean and needn't be a level. Weight in a distant band can pull a mark far out, and the centre too.", "Densities of states are of both spins, and are converged to about 5%, except beside narrow peaks and in dips. Those at the Fermi level are averaged over about 0.1 eV, so beside a steep edge they take in its tail.", "The rest of the states lies in shells that aren't named, such as most elements' outer s, or in no orbital, as between the atoms. Most metals' empty p shells aren't projected on, so their neighbours' counts and shares take in part of that weight.", "These states are calculated without spin–orbit coupling, which would split Au 5d."], "structure": {"cell": {"a": 2.967, "c": 10.966}, "sites": [["Ti", "2g", 0, 0, 0.3235], ["Ti", "2h", 0.5, 0.5, 0.1534], ["Cu", "1a", 0, 0, 0], ["Au", "1d", 0.5, 0.5, 0.5]], "relaxed_in": "r²SCAN", "starting_structure": "a calculated one from the Open Quantum Materials Database"}, "values": {"filled_shells": {"Ti 3d": {"electrons_per_atom": 2.9, "centre_eV": -1.43, "lower_mark_eV": -4.0, "upper_mark_eV": -0.5}, "Cu 3d": {"electrons_per_atom": 9.7, "centre_eV": -3.52, "lower_mark_eV": -4.1, "upper_mark_eV": -2.5}, "Au 5d": {"electrons_per_atom": 9.6, "centre_eV": -5.36, "lower_mark_eV": -6.4, "upper_mark_eV": -3.6}}, "states_at_the_fermi_level_per_eV_per_atom": 0.46, "mean_states_per_eV_per_atom_in_ranges_from_the_fermi_level": {"−1.5 to 0 eV": 1.1, "−0.3 to 0 eV": 0.47, "0 to 0.3 eV": 0.55, "0 to 1.5 eV": 1.37}, "shares_at_the_fermi_level_percent": {"Ti 3d": 68, "Cu 3d": 3, "Au 5d": 2, "the rest": 27}, "states_at_the_fermi_level_per_eV_per_atom_of_its_element": {"Ti 3d": 0.47, "Cu 3d": 0.074, "Au 5d": 0.068}}, "ground_state": {"method": "r²SCAN", "program": "our DFT code", "energy_above_hull_meV_per_atom": 64, "magnetic_order": "none"}, "notes_on_the_results": {"notes": ["Within 1.5 eV of the Fermi level the density of states, per eV and atom and averaged over about 0.1 eV, is highest (2.32) at +1.20 eV. Within 1.5 eV of the Fermi level it is lowest (0.46) at +0.05 eV."]}, "run_times": {"this_property": ["Our DFT code, r²SCAN single point with density of states (6 atoms, 576 k-points, 2,904-point k-mesh for the density of states): 27 s on 4 vCPUs (AMD EPYC)."]}}